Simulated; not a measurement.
{"formula": "V4W4Mo5", "space_group": "C2/m", "property": "optical response and colour of a metal", "method": {"name": "r²SCAN", "program": "dft", "known_error": "In our tests on 21 metals, its reflectance near 633 nm missed the measured one by 4 percentage points in the median, but by 19 to 28 in copper, TiN and AuAl₂, and in an earlier test by 38 in VN."}, "notes": ["The spectrum is that of independent particles, without local fields or spin–orbit coupling. The free electrons' damping isn't calculated, but taken as 0.1 eV. The transitions between bands are smeared by 0.1 eV, and their lifetimes, which would smooth peaks and dips, are left out.", "A reflectance is a flat surface's at normal incidence, and the colour is that of its mirror reflection in daylight. They and ε are means over polarisations. The film is free-standing and has that mean ε, and the sunlight is AM1.5G. The sphere is far smaller than the wavelength, and a value for a range is a mean over photon energy.", "The lowest plasmon is taken as the first energy at which ε₁ rises through zero with an ε₂ under 2, or under 5 if that zero is sharp. The strongest peak of energy loss can lie far higher. Over 8 eV ε₁ often grazes zero, so the plasmon can be many eV wide, and another zero could have counted. Its energy hasn't been tested against measurement."], "structure": {"cell": {"a": 12.795, "b": 4.401, "c": 8.062, "beta": 120.97}, "sites": [["V", "4i", 0.0754, 0, 0.6878], ["V", "4i", 0.3871, 0, 0.4634], ["W", "4i", 0.1534, 0, 0.3875], ["W", "4i", 0.2324, 0, 0.0797], ["Mo", "2a", 0, 0, 0], ["Mo", "4i", 0.3057, 0, 0.7667], ["Mo", "4i", 0.462, 0, 0.1597]], "relaxed_in": "r²SCAN", "starting_structure": "a calculated one from the Alexandria database"}, "values": {"unscreened_plasma_energy_of_free_electrons_eV": 6.35, "least_unscreened_plasma_energy_over_polarisations_eV": 6.24, "polarisation_of_plasmon_and_onset": "none, as they are those of the mean ε", "lowest_plasmon_eV": 11.05, "interband_onset_eV": null, "reflectance_percent": {"450 nm": 56, "550 nm": 57, "633 nm": 60, "650 nm": 60}, "permittivity_at_633_nm": {"ε1": -2.0, "ε2": 27}, "interband_ε2": {"0.5 eV": 57, "0.75 eV": 42, "1 eV": 40, "1.25 eV": 38, "1.5 eV": 32, "2 eV": 26, "3 eV": 21, "5 eV": 20}, "plasmonic_quality_−ε1/ε2_at_633_nm": 0.07, "colour_CIELAB": {"L*": 80, "a*": 1, "b*": 1, "C*": 2}, "sunlight_absorbed_by_an_opaque_piece_percent": 35, "daylight_through_a_10_nm_film_percent": 17, "width_of_hyperbolic_range_eV": 0.0, "absorption_of_a_small_sphere_in_water_um2_per_um3": {"400 to 700 nm": 10, "700 to 1350 nm": 3.9}, "mean_interband_ε2_from_800_to_2500_nm": 41}, "ground_state": {"method": "r²SCAN", "program": "dft", "energy_above_hull_meV_per_atom": 34, "magnetic_order": "none"}, "notes_on_the_results": {"notes": ["The free electrons' plasma energy is 6.35 eV (6.6 at 45° from c, 6.3 at 14° from a and 6.2 along b). The mean ε₁ first rises through zero at 2.14 eV, but with an ε₂ of 26 that is too damped to count as a plasmon. The lowest zero that is sharp, or has little loss, is the plasmon at 11.05 eV.", "The mean ε₂ of the transitions between bands is already over 1 at 0.3 eV, the lowest energy that is looked at, so no onset is given. A clear window, in which it stays under 1 just above the plasmon, is looked for only where the plasmon lies under 5 eV.", "The absorption of a small sphere of it in water has no strong, clear peak between 0.5 and 5 eV, but rises to 24 μm² per μm³ by 5 eV. The sphere's plasmon needs ε₁ near −3.5 and a small ε₂.", "From 2.60 eV to 3.07 eV, ε₁ is negative for one polarisation and positive for another, and that is the widest of several such stretches. But to count as hyperbolic it has to be larger in size than ε₂ in both, and no such range is 0.05 eV wide. Within that stretch it comes nearest at 2.84 eV, where ε is −0.91 + 24i along b and 0.88 + 22i at 42° from c."]}, "run_times": {"this_property": ["r²SCAN single point with independent-particle optics (13 atoms, 320 k-points, 80-point k-mesh for the optics, 216 bands, k·p interpolation between the k-points): 89 s on 16 vCPUs (AMD EPYC)."]}}